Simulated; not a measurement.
{"formula": "EuInAs", "space_group": "P4/nmm", "property": "band gap", "method": {"name": "HSE06, without phonons or spin–orbit coupling", "program": "dft", "known_error": "In our tests HSE06 closed several narrow gaps, of up to 0.3 eV, and an optical one of 0.75 eV. A zero can also be false where the real crystal has a lower symmetry."}, "notes": ["The run keeps the crystal's symmetry, so it could miss a gap that needs orbitals or charges to order.", "The remaining notes are on the crystal's structure and ground state.", "r²SCAN puts Eu's filled 4f levels too high, which narrows the gap of a compound of divalent Eu or closes it, and its volume can be 5% too small. It also binds trivalent Eu too weakly, by about 0.6 eV for each Eu atom beyond its usual error, in our test against measurement."], "caution": "The crystal's structure or ground state is in some doubt; see the notes after the results.", "values": {"band_gap_eV": 0.0}, "structure": {"origin_choice": 2, "cell": {"a": 4.267, "c": 9.014}, "sites": [["Eu", "2c", 0.25, 0.25, 0.1684], ["In", "2c", 0.25, 0.25, 0.5503], ["As", "2c", 0.25, 0.25, 0.8381]], "relaxed_in": "r²SCAN+rVV10", "starting_structure": "a calculated one, made by putting other elements into a structure from the Materials Project or the Crystallography Open Database and relaxing it with the learned potential PET-OMat"}, "ground_state": {"method": "r²SCAN+rVV10", "program": "dft", "energy_above_hull_meV_per_atom": 0, "band_gap_eV": 0.0, "magnetic_order": "antiferromagnetic", "kind_of_order_is_decided_in_this_method": false}, "notes_on_the_results": {"notes": ["The remaining notes are on the crystal's structure and ground state.", "The magnetic order is undecided, since the lowest states are too close to rank with confidence.", "r²SCAN+rVV10 can choose the wrong magnetic order in a metal."]}, "run_times": {"this_property": ["HSE06 single point with band energies (12 atoms, 50 k-points, bands at 6 k-points, spin-polarised): 1.8 min on 16 vCPUs (Intel Xeon).", "HSE06 single point with band energies (12 atoms, 50 k-points, bands at 6 k-points, spin-polarised): 1.9 min on 32 vCPUs (Intel Xeon).", "PBEsol+U single point, 2 runs (12 atoms, 16 k-points, spin-polarised): 9 to 10 s each on 4 vCPUs (Intel Xeon).", "PBEsol+U search for the lowest filling of the orbitals (12 atoms, 16 k-points, spin-polarised, light settings): 52 s on 4 vCPUs (Intel Xeon).", "Together these used 95 vCPU-minutes."]}}